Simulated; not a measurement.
{"formula": "YBiO3", "space_group": "R3c", "property": "point defect", "of": {"defect": "F on O's site"}, "method": {"name": "r²SCAN supercell at one k-point, searched from several starting structures in PBEsol, relaxed in VASP, given its energies by single points in our DFT code, corrected for its size, and set against HSE06's band edges", "program": "VASP 6.6.1 for the supercells' structures, with our DFT code for their energies, our DFT code for the band edges and the permittivity, and pydefect 0.10.1 for the correction", "known_error": "Twenty donors' levels were 0.15 eV from measured ones on average, but the seven deeper than 0.1 eV were 0.4 off and the worst 1.4; formation energies were 0.5 eV off for Schottky and Frenkel pairs, nearly all in halides, and a like calculation of neutral oxygen vacancies was 0.8 eV off. All those tests but the oxygen vacancies' had VASP's energies for the supercells, and not our DFT code's. The cells weren't relaxed again in our DFT code, which would usually change the energies only slightly."}, "notes": ["Charges from +1 to −3 were calculated, in a supercell of 60 atoms whose images lie 10.5 Å apart. There, at one mean-value k-point, away from Γ, VASP relaxed 20 defect structures with PBEsol, and then, with r²SCAN, the best at each charge that the defect held. A relaxation stops, often at its first step in the second functional, once it is predicted to gain under 4 meV more in the first or 8 meV in the second, and that gain is counted. One that runs out of steps may have up to 50 meV left. The size correction (after Kumagai and Oba) uses a static permittivity of 21 to 26 by axis.", "Only the nearest neighbours are listed, so longer bonds may be left out. In such a compound of Bi, HSE06's gap may be too wide as well as too narrow, and the levels' depths err with it. The edges' error also passes into the formation energies of charged states, and of those with a shallow or localised carrier.", "The remaining notes are on the crystal's structure and ground state.", "With spin–orbit coupling a gap in r²SCAN is usually too narrow, so it needn't be nearer the real one than the gap without."], "caution": "Some of these results are doubtful; see the notes after them.", "values": {"host_band_gap_eV": 4.3, "stable_charges": [1, 0], "further_charges_may_be_stable": true, "transition_levels": [{"charges": "+1/0", "above_valence_band_eV": 3.19, "below_conduction_band_eV": 1.11, "kind": "electron localised at the defect"}], "formation_energy_with_fermi_level_at_valence_band_top_eV": {"+1": -1.82, "0": 1.37}, "formation_energy_with_fermi_level_in_mid_gap_eV": 0.33, "growth_for_these_energies": {"favours_the_defect": "most", "chemical_potentials_from_elements_at_0_K_eV": {"F": -4.05, "O": -2.21}, "in_equilibrium_with": ["the phases into which the crystal would decompose, in its place", "elemental Bi", "solid Y₂O₃ from the Materials Project", "solid Y₃Bi₅O₁₂ (structure by analogy)", "solid YOF from the Materials Project"]}, "unpaired_electrons": {"+1": 0, "0": 1}}, "structure": {"cell": {"a": 6.055, "c": 15.025}, "sites": [["Y", "6a", 0, 0, 0], ["Bi", "6a", 0, 0, 0.2119], ["O", "18b", 0.0464, 0.2907, 0.1118]], "relaxed_in": "r²SCAN", "starting_structure": "a calculated one from the Materials Project"}, "ground_state": {"method": "r²SCAN", "program": "our DFT code", "energy_above_hull_meV_per_atom": 65, "magnetic_order": "none"}, "notes_on_the_results": {"notes": ["Aligned by the mean electrostatic potential, HSE06's valence-band top lies 0.55 eV below r²SCAN's, and its conduction-band bottom 0.18 eV above r²SCAN's, whose gap is 3.57 eV with the supercell's settings. These values leave out spin–orbit coupling, which narrows the ground state's gap by 0.46 eV. Unless it is said below, a deep level stays put while those edges move, so its depth changes by that edge's shift.", "The formation energies and levels are from single points in our DFT code with r²SCAN, at the same k-point, on the structures that VASP relaxed: the perfect cell's and the defect's at charges of +1, 0, −1, −2 and −3, and also as the trapped electron distorts it. The elements' energies are our DFT code's too, as the chemical potentials are. The structures, the spins, the orbitals that decide which states count and the relaxation that follows a capture are VASP's. So are r²SCAN's own gap and band edges above, and the energy by which the perfect crystal traps a carrier, which therefore compares only roughly with the energies here.", "At the level (+1/0) the electron is localised on a single Bi (one with 4 O neighbours). Its energy is taken from the orbital that it fills, in the distorted cell with that orbital empty, since r²SCAN would spread it out, and moves with the conduction-band bottom from r²SCAN to HSE06.", "At a charge of +1, it has 2 Y at 2.24 to 2.38 Å and 2 Bi at 2.69 to 2.72 Å, where O had 2 Y at 2.22 to 2.35 Å and 2 Bi at 2.22 to 2.64 Å, and lies 0.3 Å off the site. At a charge of −3, it has 2 Y at 2.30 to 2.58 Å, 2 Bi at 2.50 to 2.80 Å and 2 O at 2.72 Å, where O had 2 Y at 2.22 to 2.35 Å and 2 Bi at 2.22 to 2.64 Å (of which 1 Bi is now 3.30 Å away), and lies 1.2 Å off the site, and one O atom has moved 1.2 Å away from the defect's site. At a charge of 0 the defect has the localised electron. 59% of its orbital is on one Bi, with 10% on one O nearby. The Bi's 4 bonds to O, of 2.20 to 2.63 Å, change by between −0.20 and +0.60 Å. The Bi moves 0.36 Å relative to those neighbours. Farther out, one F at 2.69 Å moves most, by 0.60 Å.", "At a charge of −1 it or the atoms near it can rearrange, but the best such structure that was found misses being stable by 0.09 eV where it comes nearest: it has 2 Y at 2.23 to 2.45 Å, 1 O at 2.66 Å and 1 Bi at 2.69 Å, where O had 2 Y at 2.22 to 2.35 Å and 2 Bi at 2.22 to 2.64 Å (of which 1 Bi is now 3.42 Å away), and lies 1.3 Å off the site.", "These energies put the crystal 65 meV per atom above its competing phases of other formulas, so it is taken as level with them, which narrows the chemical potentials' range or fixes them.", "The following capture's numbers are only for information, and aren't settled, since the energy of one of its two charges isn't. At a charge of −3 the defect can capture a hole from the valence-band top, which frees 3.14 eV. The atoms then move, by 19.2 amu^½ Å in mass-weighted distance, and give 1.03 eV to phonons, so the emission peaks at 2.12 eV. Of that relaxation, 0.21 eV is the correction for the cell's size, mostly for the ions' polarisation beyond it. The motion and its forces are only those within the cell. By the forces that set off that motion, the phonons' mean energy is 30 meV, and so the Huang–Rhys factor is 34. That makes the band 0.41 eV wide at half its height in the cold, and 0.57 eV at 300 K. The two states' parabolas cross 1.1 eV up, which is the classical barrier to capture without light. Any error in HSE06's gap passes into these energies. This capture is at the level (−2/−3), 3.14 eV above the valence-band top and 1.16 eV below the conduction-band bottom. That isn't among the levels above, since the state at a charge of −2 misses being stable by 0.15 eV where it comes nearest. In that state, with one unpaired electron and 63% of the atoms' spin on one Bi, it has 2 Y at 2.23 to 2.40 Å, 1 Bi at 2.68 Å and 1 O at 2.71 Å, where O had 2 Y at 2.22 to 2.35 Å and 2 Bi at 2.22 to 2.64 Å (of which 1 Bi is now 3.47 Å away), and lies 1.0 Å off the site, and one Bi atom has moved 0.8 Å off its site.", "A charge more negative than −1 would be unusual for this defect, and isn't counted. Its last electrons may be trapped on the host's atoms beside it. By this method an electron also traps itself in the perfect crystal, by 0.79 eV, so no more than the rest of its depth binds it to the defect. Whether a charge more negative than 0 is stable isn't known, since that turns on an energy that this method can't give.", "These numbers aren't settled, and are only for information. With the Fermi level at the valence-band top, the formation energy came out at 4.75 eV at a charge of −1, 8.10 eV at −2 and 11.24 eV at −3. Counted from the valence-band top, the runs put the level (0/−3) at 3.29 eV.", "F₂ and O₂ are taken as no richer than at 1000 K and 1 bar, and all else is at 0 K. With the Fermi level less than 1.82 eV above the valence-band top its energy is below zero, so it would form until it had pushed the Fermi level back. No growth is in equilibrium with so unstable a crystal. Its own atoms' chemical potentials are on average 0.07 eV higher than those that are used, and one element's may be many times that, which would shift the formation energies, but not the levels.", "The remaining notes are on the crystal's structure and ground state.", "Another structure of this formula, one built by analogy in space group C2/c, lies 14 meV per atom below the crystal.", "Without spin–orbit coupling, a wide gap in r²SCAN of an oxide of Bi is typically within about 10% of the measured edge of absorption."]}, "run_times": {"this_property": ["Our DFT code, r²SCAN single point, 8 runs: from 9 s (10 atoms, 4×4×4 k-mesh) to 42 s (60 atoms, 1 k-point, spin-polarised) on 4 vCPUs (Intel Xeon), summing to 3.2 min.", "Our DFT code, HSE06 single point with band energies (10 atoms, 3×3×3 k-mesh, bands at 4 k-points): 24 s on 16 vCPUs (AMD EPYC).", "Our DFT code, r²SCAN single point with band energies (10 atoms, 5×5×5 k-mesh, bands at 4 k-points): 8 s on 4 vCPUs (AMD EPYC).", "Our DFT code, r²SCAN DFPT Γ-point phonons, permittivity and Born charges with their ground state (10 atoms, 4×4×4 k-mesh, further k-points of its own for the field's response): 20 s on 16 vCPUs (AMD EPYC).", "pydefect, finite-size charge corrections, 31 runs: 2 to 4 s each on 4 vCPUs (AMD EPYC), summing to 90 s.", "Our DFT code, r²SCAN single point with band energies (10 atoms, 5×5×5 k-mesh, bands at 16 k-points): 11 s on 4 vCPUs (Intel Xeon).", "Its runs, timed or not, include those on the perfect crystal, and any on an element, but not those behind its hull of competing phases."]}}